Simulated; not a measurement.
{"formula": "C10H14O2", "space_group": "Cc", "property": "relaxed structure and formation energy", "method": {"name": "r²SCAN+rVV10", "program": "dft", "known_error": "On molecular and organic crystals with hydrogen in our tests, none with a Hubbard U, it put 14 formation energies 0.1 eV per atom below their measured enthalpies, and made volumes 5% too small, on average. Its competing phases and elements may have used any of our builds. Put on one zero, their energies agreed within 0.13 meV per atom in nine of ten, but about one magnetic run in fifty ended in another state."}, "notes": ["The hull is built from a list of measured and predicted phases of these elements, in the same method. Most of those were relaxed by a learned potential and then loosely by DFT, which in a few left the potential's cell as it was.", "The formation energy leaves out zero-point energy, which matters with so much hydrogen.", "The cohesive energy is relative to free atoms, and not to free molecules.", "An organic compound can lie far above the hull and still keep, since its bonds change only over high barriers.", "The groups are judged by their atoms' distances, and leave out bonds to metals.", "A label such as C1 counts that element's sites, in the structure's order.", "The formation energy is relative to graphite, H₂ molecules and O₂ molecules.", "Our list of phases has no other structure of this formula, so none was compared.", "In a crystal of molecules, the gap in r²SCAN+rVV10 was typically 35 to 45% narrower than by G₀W₀ in our tests."], "structure": {"cell": {"a": 11.809, "b": 8.929, "c": 8.111, "beta": 99.51}, "sites": [["C", "4a", 0, 0.0754, 0], ["C", "4a", 0.0718, 0.2192, 0.005], ["C", "4a", 0.1155, 0.2479, 0.838], ["C", "4a", 0.129, 0.4145, 0.804], ["C", "4a", 0.1665, 0.2145, 0.1546], ["C", "4a", 0.2282, 0.1653, 0.8474], ["C", "4a", 0.2792, 0.2116, 0.1504], ["C", "4a", 0.2915, 0.1638, 0.702], ["C", "4a", 0.3202, 0.2238, 0.9866], ["C", "4a", 0.423, 0.1378, 0.9455], ["H", "4a", 0.0146, 0.3117, 0.0254], ["H", "4a", 0.0508, 0.0223, 0.4761], ["H", "4a", 0.0456, 0.4683, 0.7709], ["H", "4a", 0.0533, 0.1995, 0.7367], ["H", "4a", 0.1385, 0.2109, 0.2756], ["H", "4a", 0.1761, 0.4329, 0.7004], ["H", "4a", 0.1751, 0.4727, 0.9135], ["H", "4a", 0.2155, 0.0462, 0.8749], ["H", "4a", 0.3399, 0.2078, 0.2666], ["H", "4a", 0.3367, 0.3424, 0.9619], ["H", "4a", 0.4221, 0.0206, 0.9839], ["H", "4a", 0.4241, 0.4174, 0.4027], ["H", "4a", 0.4706, 0.442, 0.6195], ["H", "4a", 0.5069, 0.1874, 0.9886], ["O", "4a", 0.2573, 0.1756, 0.5539], ["O", "4a", 0.4049, 0.144, 0.7625]], "relaxed_in": "r²SCAN+rVV10", "before_relaxation": {"source": "a measured one from the Crystallography Open Database", "space_group": "Cc", "cell": {"a": 12.177, "b": 9.089, "c": 8.18, "beta": 98.47}, "sites": [["C", "4a", 0, 0.0804, 0], ["C", "4a", 0.0693, 0.2216, 0.0034], ["C", "4a", 0.113, 0.2502, 0.8373], ["C", "4a", 0.1245, 0.4133, 0.802], ["C", "4a", 0.1611, 0.2175, 0.1502], ["C", "4a", 0.222, 0.1685, 0.8456], ["C", "4a", 0.2697, 0.2152, 0.1445], ["C", "4a", 0.284, 0.1646, 0.7012], ["C", "4a", 0.3106, 0.2261, 0.9809], ["C", "4a", 0.4098, 0.1399, 0.9406], ["H", "4a", 0.0193, 0.3055, 0.0215], ["H", "4a", 0.0448, 0.0036, 0.474], ["H", "4a", 0.0505, 0.4576, 0.7769], ["H", "4a", 0.059, 0.2065, 0.7462], ["H", "4a", 0.1388, 0.2165, 0.2568], ["H", "4a", 0.1643, 0.4257, 0.7071], ["H", "4a", 0.166, 0.4616, 0.8991], ["H", "4a", 0.2073, 0.064, 0.874], ["H", "4a", 0.3209, 0.2067, 0.2435], ["H", "4a", 0.3232, 0.3325, 0.9583], ["H", "4a", 0.4092, 0.0378, 0.9828], ["H", "4a", 0.4344, 0.4107, 0.4154], ["H", "4a", 0.4765, 0.4347, 0.6083], ["H", "4a", 0.4805, 0.1878, 0.9877], ["O", "4a", 0.2525, 0.1744, 0.5548], ["O", "4a", 0.394, 0.1428, 0.7587]]}}, "values": {"formation_energy_eV_per_atom": -0.225, "energy_above_hull_meV_per_atom": 145, "cohesive_energy_eV_per_atom": 4.67, "band_gap_eV": 5.01, "gap_is_direct": true, "least_direct_gap_eV": 5.01, "density_g_per_cm3": 1.31, "volume_Å3_per_atom": 8.11, "magnetic_order": "none", "covalent_groups_of_non_metals_per_formula_unit": {"C10H14O2": 1}, "dimensions_of_bonding": 0, "is_polar": true, "nearest_neighbours_Å": {"C–H": 1.09, "C–O": 1.21}, "neighbours": {"C1 and C4": "3 H at 1.09 Å and 1 C at 1.53 to 1.54 Å", "C2, C3, C6 and C9": "1 H at 1.10 Å and 3 C at 1.49 to 1.55 Å", "C5": "1 H at 1.09 Å and 2 C at 1.34 and 1.51 Å (C–C–C 126°)", "C7": "1 H at 1.09 Å and 2 C at 1.34 and 1.49 Å (C–C–C 120°)", "C8": "2 O at 1.21 and 1.36 Å (121° apart) and 1 C at 1.50 Å", "C10": "2 H at 1.09 Å (110° apart), 1 O at 1.47 Å and 1 C at 1.52 Å (O–C–C 102°)", "H1, H2, H3, H4, H5, H6, H7, H8, H9, H10, H11, H12, H13 and H14": "1 C at 1.09 to 1.10 Å", "O1": "1 C at 1.21 Å", "O2": "2 C at 1.36 and 1.47 Å (110° apart)"}, "lowest_mixture_of_other_formulas": [{"formula": "CH4", "space_group": "I-43m", "share_of_atoms": 0.481, "formation_energy_eV_per_atom": -0.258, "structure_is_from": "the Materials Project"}, {"formula": "C", "share_of_atoms": 0.288}, {"formula": "H2O", "space_group": "R-3", "share_of_atoms": 0.231, "formation_energy_eV_per_atom": -1.067, "structure_is_from": "the Materials Project"}], "energy_above_that_mixture_meV_per_atom": 145}, "measured": ["Measured at 150 K: a = 12.177 Å, b = 9.089 Å, c = 8.180 Å and β = 98.47° (Journal of Organic Chemistry, 2005; COD 4020343). The relaxed volume is 5.8% smaller. In the measured cell, the relaxed fractional coordinates put every atom but H within 0.09 Å of its measured place, and every H within 0.25 Å. A measured place of H is often rough, above all where it was found with X-rays, which hardly see H and put it too near the atom that it is bonded to."], "notes_on_the_results": {"notes": ["DFT reaches this structure both by itself and after a learned potential has taken the relaxation's first steps. No distortion of lower symmetry was looked for, except any that an order of spins or orbitals brings, so the crystal may be unstable against one.", "Its volume ends 6% smaller than in the measured structure from which it began. The calculation leaves out thermal and zero-point expansion.", "The strongest bonds, judged by their lengths, form separate C₁₀H₁₄O₂ groups, and the shortest contact between those is H–H at 2.16 Å. Between atoms other than H it is C–O at 3.26 Å.", "No moments survive from a start with parallel spins.", "The band gap is direct, at the zone-boundary point k = (1, 0, 0). Here k is in the reciprocal axes of the conventional cell."]}, "run_times": {"relaxation_and_ground_state": ["The learned potential PET-MAD, first guess at the structure, which DFT may not use (52 atoms): 23 s on 4 vCPUs (AMD EPYC).", "r²SCAN+rVV10 single point, 2 runs (52 atoms, 24 k-points, spin-polarised): 19 to 22 s each on 16 vCPUs (Intel Xeon).", "r²SCAN+rVV10 relaxation, 4 runs (52 atoms): from 5 s (18 k-points, 4 steps) to 37 s (24 k-points, 12 steps) on 16 vCPUs, summing to 83 s.", "r²SCAN+rVV10 single point with band energies, 2 runs (52 atoms, 24 k-points): 13 s (bands at 7 k-points) and 23 s (bands at 63 k-points) on 16 vCPUs (Intel Xeon).", "Together these used 44 vCPU-minutes."]}}